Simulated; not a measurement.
{"step": "Al(Me-amd)(CH3)2* → Al(Me-amd)(CH3)* + CH3*", "abbreviations": {"Me-amd": "N,N'-dimethylacetamidinate, C4H9N2"}, "face": "Ni(111)", "about": "Part of a network of reactions for the thermal atomic layer deposition of Ni on itself. The slab was cut from the crystal at rev-vdW-DF2's lattice (a = 3.497 Å), and is 6.1 Å thick, with its lowest 50% of atoms held. It's a magnet in rev-vdW-DF2, with up to 0.7 μB on an atom, and the learned potentials that proposed its structures take no spin. In rev-vdW-DF2's tests of this slab with Cl, CO and an adatom, a finer k-mesh than the energies' moved an energy of adsorption by up to 0.01 eV (0.8%), a wider cell (where the site was the same) by 0.007 eV (0.4%), and more held layers by 0.01 eV (0.6%), where the percentages are of those energies' mean size. r²SCAN+rVV10 makes the clean slab a stronger magnet than rev-vdW-DF2 does (0.81 μB an atom against 0.65), and can stand apart on it: counted from CH₄ and H₂, it puts a C atom 0.48 eV higher, against at most 0.13 on the pure metals without spin.", "method": "Plane-wave PAW DFT in our DFT code. rev-vdW-DF2 made the structures and vibrations, from starts that learned potentials proposed, and r²SCAN+rVV10, optB88-vdW and RPBE are single points on those structures. optB88-vdW is close kin to rev-vdW-DF2, so their agreement shows little, and RPBE has no dispersion, so it binds large fragments too weakly. A star marks what is adsorbed. Each fragment is alone in its cell on a clean face, where a film that grows is crowded and rough. Energies are electronic, with no zero-point energy unless they say so. The slab is Ni64, with its lowest 32 atoms held, in a cell of 0.85 nm² by 25 Å, with a dipole correction. Its k-mesh is 2×2 shifted for structures and 3×3 shifted for energies, which are extrapolated from a Gaussian smearing of 0.2 eV. Each energy had a search for lower electronic states. rev-vdW-DF2's also tested for a magnet, and the other methods have spin only where it found one. Wavenumbers are with the slab held still, so by the reduced mass the stretch of a bond to one of its atoms is too low, by up to about half where that atom is much the lighter. Reactants and products are each at their lowest found, and apart, from runs that aren't among those timed here. Free molecules and solids were relaxed in rev-vdW-DF2 too, in cells and meshes of their own, and each method has one cutoff for them and the slab. Atoms count as bonded within 1.22 times the sum of their covalent radii plus 0.1 Å, and hollows of different stacking aren't told apart.", "search": "The learned potential PET-MAD began 18 scans and 40 guesses with the bonds half made, and refined the lowest, which it also tried at 24 other places. Another learned potential climbed from 32 copies of the lowest tops. DFT tried 3 of the lowest paths, and a lower one may exist. Moves between sites and conformers are taken to be faster than the step. One calculator jumped between all these structures, which is the likely cause of any warning on its trajectory's energy.", "known_errors": ["Against 15 barriers of small molecules on Ru, Rh, Ir and NiAl, derived from measurements (three are those of functionals that match molecular beams, one of them RPBE), the mean absolute error was 0.41 eV (46% of the mean size) in rev-vdW-DF2, 0.50 (55%) in r²SCAN+rVV10, 0.35 (39%) in optB88-vdW and 0.16 (18%) in RPBE. On average rev-vdW-DF2 put the 7 from the gas 0.56 eV (77%) too low, the 5 splittings on the surface 0.29 eV (31%) too low and the 3 recombinations 0.28 eV (22%) too high. In rev-vdW-DF2, 29 differences between them of over 0.2 eV (0.87 on average) were 58% off, and 86% had the right sign. So rev-vdW-DF2 missed our pass mark (0.2 eV and 25%, with differences under 50% off and 85% right in sign). RPBE met it. Trends between faces are barely tested. No measured case had a halogen, a precursor or a large ligand, or was on Mo or a silicide.", "In all 26 whole reactions that were checked against tabulated enthalpies (of metal halides, carbonyls and RuO₄), all four methods put the way from the gaseous precursor to the film too far uphill, by a mean 1.6 to 1.9 eV a molecule (47% to 57% of the mean size). Their spread doesn't show this error, and how it's shared among the steps is unknown.", "A random 162 steps were searched again on PET-MAD alone, about three times as hard and from another seed. In rev-vdW-DF2 its top was over 0.1 eV lower (about 14% of a typical barrier) in 24, and that much higher in 11. Only 10 of the lower ones were converged saddles that lead to the products, and those were at most 0.5 eV lower.", "As a test of the program alone, VASP made r²SCAN+rVV10 single points on the same structures for 1099 steps of smaller fragments without spin. Its barriers differed from our DFT code's by a mean 0.004 eV (0.6% of their mean size), and by at most 0.03."], "outcome": "The top is a saddle that was converged on DFT's forces, with a negative curvature along its mode. DFT relaxations from its two sides gave the structures before and after it. Those could stop at 0.05 eV/Å, so either may be a shelf and no true minimum.", "top_above_the_reactants_eV": {"rev-vdW-DF2": 0.07, "r²SCAN+rVV10": 0.01, "optB88-vdW": 0.17, "RPBE": 0.23, "range": "0.22 eV, 183% of their mean size (0.16 eV without RPBE)"}, "top_above_the_free_molecule_eV": {"rev-vdW-DF2": -1.73, "r²SCAN+rVV10": -2.1, "optB88-vdW": -1.73, "RPBE": 0.59, "range": "2.69 eV, 175% of their mean size (0.37 eV without RPBE)", "signs": "differ, but only by RPBE's"}, "reaction_energy_eV": {"rev-vdW-DF2": -0.52, "r²SCAN+rVV10": -0.45, "optB88-vdW": -0.32, "RPBE": -0.12, "range": "0.40 eV, 113% of their mean size (0.20 eV without RPBE)", "signs": "agree"}, "rates": {"about": "By transition-state theory, at kT/h over the highest in free energy of the top and the two sides, with no tunnelling, diffusion or count of equivalent paths. Where two fragments meet, a constant is per site, and is to be multiplied by both coverages. The adsorbate's atoms vibrate harmonically on a rigid slab, with imaginary modes and those under 50 cm⁻¹ raised to that, which understates the entropy of what is loosely bound.", "°C": [200, 300, 400], "forward": {"rev-vdW-DF2_zero_point_change_to_the_top_eV": -0.03, "rev-vdW-DF2_prefactor_over_the_top_at_300_°C_per_s": "2.4e+12", "log10_rate_constant_per_s": {"rev-vdW-DF2": [12.0, 12.0, 12.1], "r²SCAN+rVV10": [12.6, 12.6, 12.6], "optB88-vdW": [10.9, 11.1, 11.3], "RPBE": [10.2, 10.6, 10.9], "range": [2.4, 2.0, 1.7], "range_without_RPBE": [1.7, 1.5, 1.3]}}, "backward": {"rev-vdW-DF2_zero_point_change_to_the_top_eV": 0.05, "rev-vdW-DF2_prefactor_over_the_top_at_300_°C_per_s": "1.6e+13", "log10_rate_constant_per_s": {"rev-vdW-DF2": [6.4, 7.6, 8.5], "r²SCAN+rVV10": [7.8, 8.8, 9.4], "optB88-vdW": [7.4, 8.4, 9.1], "RPBE": [8.9, 9.6, 10.2], "range": [2.5, 2.0, 1.7], "range_without_RPBE": [1.4, 1.2, 0.9]}}, "from_the_gas": {"about": "Of an ideal gas that is trapped at every collision, and then either leaves or takes this step, on 15 sites a nm².", "collisions_per_site_and_s_at_10_Pa": [6800.0, 6200.0, 5700.0], "log10_chance_per_collision": {"rev-vdW-DF2": [0.0, 0.0, 0.0], "r²SCAN+rVV10": [0.0, 0.0, 0.0], "optB88-vdW": [0.0, 0.0, 0.0], "RPBE": [-14.9, -13.7, -12.8], "range": [14.9, 13.7, 12.8], "range_without_RPBE": [0.0, 0.0, 0.0]}}}, "in_rev-vdW-DF2": {"apart": {"Al(Me-amd)(CH3)2*": "Al to 3 Ni; N to 1 Ni (×2)", "Al(Me-amd)(CH3)*": "Al to 3 Ni; N to 1 Ni (×2); C to 1 Ni", "CH3*": "C to 3 Ni"}, "along_the_path": {"before": {"eV_against_the_top_on_the_structures_mesh": -0.04, "parting_Al1–C2_Å": 2.19, "bonded": "Al to 3 Ni; C to 1 Ni; N to 1 Ni (×2)"}, "top": {"eV_against_the_top_on_the_structures_mesh": 0.0, "parting_Al1–C2_Å": 2.48, "bonded": "Al to 3 Ni; C to 1 Ni; N to 1 Ni (×2)"}, "after": {"eV_against_the_top_on_the_structures_mesh": -0.28, "parting_Al1–C2_Å": 4.03, "bonded": "Al to 3 Ni; C to 3 Ni; N to 1 Ni (×2)"}}, "at_the_top": {"bonds_to_the_slab_Å": {"Al1–Ni(s)": [2.32, 2.36, 2.58], "C2–Ni(s)": [2.03], "N14–Ni(s)": [2.09], "N20–Ni(s)": [1.95]}, "own_bonds_Å": {"Al1–C2": 2.48, "Al1–C6": 1.97, "Al1–N14": 2.02, "C10–N14": 1.48, "N14–C15": 1.39, "C15–C16": 1.5, "C15–N20": 1.31, "N20–C21": 1.47}, "bader_charge_e": 0.39, "bader_charges_e": {"Al1": 2.13, "C2": -0.37, "C6": -0.69, "C10": 0.3, "N14": -1.27, "C15": 0.96, "C16": 0.01, "N20": -1.11, "C21": 0.31}, "work_function_eV": {"clean": 5.33, "with_it": 3.55}, "d_band_centre_of_the_bonded_atoms_when_clean_eV": -1.46, "moment_of_the_cell_μB": {"clean": 41.45, "with_it": 40.37}, "largest_move_of_a_slab_atom_Å": 0.2, "wavenumbers_cm-1": "72i 56 75 94 98 112 115 122 129 168 174 180 203 221 230 246 264 302 326 341 382 405 418 517 533 603 620 633 644 655 680 793 940 997 1014 1074 1087 1099 1115 1131 1163 1226 1290 1333 1348 1370 1388 1393 1396 1402 1404 1417 1421 1435 1438 1453 1529 2598 2839 2887 2888 2918 2937 2947 2949 2953 2966 2970 2991 3002 3005 3072", "structure_Å": "Al1 0.00 0.00 1.96; C2 -1.73 -1.78 1.95; H3 -2.57 -1.19 2.35; H4 -2.11 -2.85 1.91; H5 -0.99 -1.89 2.78; C6 -0.47 0.82 3.69; H7 -1.51 1.19 3.66; H8 0.17 1.69 3.88; H9 -0.38 0.13 4.54; C10 1.58 -2.40 2.87; H11 1.31 -2.33 3.93; H12 2.53 -2.97 2.76; H13 0.81 -2.98 2.34; N14 1.68 -1.07 2.23; C15 2.61 -0.20 2.77; C16 3.27 -0.56 4.08; H17 3.71 -1.57 4.00; H18 4.07 0.13 4.33; H19 2.54 -0.59 4.90; N20 2.87 0.92 2.14; C21 3.58 1.98 2.85; H22 3.39 2.93 2.33; H23 4.67 1.82 2.84; H24 3.23 2.09 3.89; Ni(s) -1.08 -1.08 0.16; Ni(s) 1.49 -1.07 0.15; Ni(s) 0.20 1.15 -0.05; Ni(s) 2.68 1.12 0.20"}}, "notes": ["In RPBE the reactant lies above the free molecule at this structure, so that method's rates here mean little.", "No barrier was sought between the gas and its adsorbed state."], "run_times": ["a search for a fragment's poses with the learned potential PET-MAD (88 atoms): 1,193 s on 16 vCPUs (AMD EPYC).", "a search for a step's saddles with the learned potential PET-MAD (88 atoms): 2,499 s on 16 vCPUs (Intel Xeon).", "rev-vdW-DF2 search for a saddle and its ends in our DFT code, with the learned potential PET-MAD choosing the steps, 2 runs (88 atoms): 771 to 864 s each on 16 vCPUs (AMD EPYC, Intel Xeon).", "rev-vdW-DF2 relaxation of a slab in our DFT code (64 atoms): 78 s on 16 vCPUs (AMD EPYC).", "rev-vdW-DF2 single point on a slab in our DFT code, with a search for lower electronic states, 3 runs (64 to 88 atoms): 123 to 361 s each on 16 vCPUs (AMD EPYC, Intel Xeon).", "r²SCAN+rVV10 single point on a slab in our DFT code, with a search for lower electronic states, 2 runs (64 to 88 atoms): 538 to 859 s each on 16 vCPUs (AMD EPYC).", "optB88-vdW single point on a slab in our DFT code, with a search for lower electronic states, 2 runs (64 to 88 atoms): 291 to 463 s each on 16 vCPUs (Intel Xeon).", "RPBE single point on a slab in our DFT code, with a search for lower electronic states, 2 runs (64 to 88 atoms): 187 to 279 s each on 16 vCPUs (Intel Xeon).", "searches for saddles and their ends with a learned potential, and not DFT (88 atoms): 33 s on one shared H100.", "rev-vdW-DF2 force constants of an adsorbate by finite differences in our DFT code, 4 runs (88 atoms): 825 to 2,359 s each on 16 vCPUs (AMD EPYC, Intel Xeon)."]}